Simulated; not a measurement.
{"formula": "NiCoGaO4", "space_group": "P4_122", "property": "Bader charges", "method": {"name": "r²SCAN+U (U = 2.4 eV on Ni and 2.3 eV on Co), with Bader's analysis of the density", "program": "our DFT code", "known_error": "In our tests on over 100 crystals, our DFT code's and VASP's mean charges of an element differed by 0.01 e in the median, and by about 0.3 e at most, in perchlorates, where our DFT code's match a calculation with all the electrons."}, "notes": ["Sites are numbered by element in the order of the structure's list, and are given only where an element's atoms differ by 0.05 e or more.", "A Bader charge is not an oxidation state: in a salt it's usually smaller, and in an alloy it also counts how the atoms share the space.", "Our own script averages the atoms' charges, and gives any maximum of the density on a bond between two like atoms of a non-metal or metalloid to those atoms.", "The remaining notes are on the crystal's structure and ground state.", "In our tests on oxides of divalent Mn or Ni, the gap in r²SCAN with a U was mostly too narrow, by up to 1.8 eV.", "r²SCAN+U can choose the wrong magnetic order, or give one to a crystal that really has none."], "values": {"mean_charges_e": {"Ni": 1.33, "Co": 1.55, "Ga": 1.92, "O": -1.2}, "charges_of_unlike_sites_e": {"O1": -1.23, "O2": -1.18}, "mean_basin_volumes_Å3": {"Ni": 8.2, "Co": 7.1, "Ga": 8.8, "O": 10.9}}, "structure": {"cell": {"a": 5.779, "c": 8.102}, "sites": [["Ni", "4a", 0, 0.2489, 0], ["Co", "4b", 0.5, 0.2518, 0], ["Ga", "4c", 0.2533, 0.2533, 0.375], ["O", "8d", 0.0173, 0.264, 0.748], ["O", "8d", 0.2631, 0.486, 0.9868]], "relaxed_in": "r²SCAN+U (U = 2.4 eV on Ni and 2.3 eV on Co)", "starting_structure": "a guess, made by putting other elements into another crystal's structure, and relaxing or resizing it with learned potentials"}, "ground_state": {"method": "r²SCAN+U", "program": "our DFT code", "energy_above_hull_meV_per_atom": 0, "magnetic_order": "antiferromagnetic"}, "run_times": {"this_property": ["Our DFT code, r²SCAN+U single point with Bader charges (56 atoms, 96 k-points, spin-polarised): 13 min on 16 vCPUs (AMD EPYC)."]}}